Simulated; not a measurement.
{"formula": "CaLaAgFeO6", "space_group": "P1", "property": "orbital make-up of the electronic states", "method": {"name": "r²SCAN+U (U = 2.5 eV on Fe), with Löwdin's projections of the states", "program": "our DFT code", "known_error": "In our tests on eleven compounds of Cr to Ni, VASP's U, which acts on other orbitals than our DFT code's, gave the d states 1 to 9 points more of the valence edge, in one made the lowest empty state another band's, and moved the d states' centre up by up to 0.4 eV and the anion's p down by up to 0.6 in the five where those were compared, while another choice of orbitals often changes a share by 10 to 60% of itself."}, "notes": ["Our DFT code projects the states on free atoms' orbitals, made orthogonal by Löwdin's method, and our own script averages over energy, so counts and shares are approximate.", "A shell's centre is the mean energy of the middle 80% of its filled states, over all its element's atoms, and its marks are the means around their 10% and 90% points. Its count includes its share of the bonds, so a formally empty shell has one too.", "What a shell has below the lowest energy that is counted, as in the 2s bands of N, O and F, is left out, so its count can be short.", "Energies are from the valence-band top, and states are counted down to −12 eV. A shell may have gaps between its marks, so its centre is a mean and needn't be a level. Weight in a distant band can pull a mark far out, and the centre too.", "The U lowers the filled states of the shell that it acts on and raises the empty ones, so these figures depend on its size.", "The shares of the highest filled and the lowest empty state are means over any states that are degenerate with them. Those within 0.3 eV can differ, since a flatter band nearby can outweigh that state.", "The rest of the states lies in shells that aren't named, such as most elements' outer s, or in no orbital, as between the atoms. Most metals' empty p shells aren't projected on, so their neighbours' counts and shares take in part of that weight.", "The empty d shell of Ca is projected on for the shares, and not for the counts.", "The d shells of Ca and La are wide enough to take in part of the neighbours' states, so their weight in the filled states can be too high.", "The f shell of La is empty in the free atom, so its count is mixed in from other states, and its weight in the filled states depends much on the projection.", "The remaining notes are on the crystal's structure and ground state.", "In our tests on oxides, the gap in r²SCAN with a U missed measured ones by 0.5 eV on average, and was about as often too wide as too narrow.", "r²SCAN+U can choose the wrong magnetic order, or give one to a crystal that really has none."], "caution": "The crystal's structure or ground state is in some doubt; see the notes after the results.", "structure": {"cell": {"a": 5.62, "b": 5.849, "c": 7.617, "alpha": 89.38, "beta": 89.75, "gamma": 84.58}, "sites": [["Ag", "1a", 0, 0, 0], ["Ag", "1a", 0.4977, 0.4968, 0.4977], ["Ca", "1a", -0.0001, 0.4351, 0.7455], ["Ca", "1a", 0.4824, 0.0615, 0.2452], ["La", "1a", 0.5152, 0.9401, 0.7489], ["La", "1a", 0.9996, 0.5528, 0.2451], ["Fe", "1a", 0.0013, 0.9976, 0.4976], ["Fe", "1a", 0.4992, 0.4911, 0.995], ["O", "1a", 0.0936, 0.0411, 0.7457], ["O", "1a", 0.159, 0.2483, 0.4442], ["O", "1a", 0.2375, 0.3345, 0.0345], ["O", "1a", 0.3096, 0.8008, 0.0491], ["O", "1a", 0.3129, 0.8077, 0.4487], ["O", "1a", 0.3936, 0.5335, 0.75], ["O", "1a", 0.5916, 0.4549, 0.2437], ["O", "1a", 0.6844, 0.1873, 0.9564], ["O", "1a", 0.6967, 0.1942, 0.5465], ["O", "1a", 0.762, 0.6459, 0.9516], ["O", "1a", 0.8534, 0.739, 0.5515], ["O", "1a", 0.8944, 0.9585, 0.2517]], "relaxed_in": "r²SCAN+U (U = 2.5 eV on Fe)", "starting_structure": "a calculated one from the Alexandria database"}, "values": {"filled_shells": {"Ag 4d": {"electrons_per_atom": 9.1, "centre_eV": -4.32, "lower_mark_eV": -6.0, "upper_mark_eV": -1.4}, "La 5d": {"electrons_per_atom": 1.2, "centre_eV": -2.98, "lower_mark_eV": -5.3, "upper_mark_eV": -1.2}, "La 4f": {"electrons_per_atom": 0.2, "centre_eV": -1.94, "lower_mark_eV": -4.4, "upper_mark_eV": -0.7}, "Fe 3d": {"electrons_per_atom": 5.6, "centre_eV": -5.59, "lower_mark_eV": -6.9, "upper_mark_eV": -2.0}, "O 2p": {"electrons_per_atom": 5.0, "centre_eV": -2.39, "lower_mark_eV": -5.3, "upper_mark_eV": -0.7}}, "shares_within_0.3_eV_of_the_valence_band_top_percent": {"O 2p": 73, "Fe 3d": 12, "Ag 4d": 8, "La 5d": 1, "Ca 3d": 1, "the rest": 5}, "shares_within_0.3_eV_of_the_conduction_band_bottom_percent": {"O 2p": 59, "Ag 4d": 19, "Fe 3d": 13, "La 5d": 1, "Ca 3d": 1, "La 4f": 1, "the rest": 6}, "shares_of_the_highest_filled_state_percent": {"O 2p": 71, "Fe 3d": 14, "Ag 4d": 8, "La 5d": 1, "Ca 3d": 1, "the rest": 5}, "shares_of_the_lowest_empty_state_percent": {"O 2p": 59, "Ag 4d": 19, "Fe 3d": 12, "La 5d": 2, "Ca 3d": 1, "La 4f": 1, "the rest": 6}}, "ground_state": {"method": "r²SCAN+U", "program": "our DFT code", "energy_above_hull_meV_per_atom": 77, "magnetic_order": "antiferromagnetic"}, "notes_on_the_results": {"notes": ["The remaining notes are on the crystal's structure and ground state.", "The electrons with a U may settle in several states, and this is the lowest that a search found in this cell."]}, "run_times": {"this_property": ["Our DFT code, r²SCAN+U single point with density of states, 2 runs (40 atoms, 80 k-points, 360-point k-mesh for the density of states, spin-polarised): 14 to 16 min each on 16 vCPUs (AMD EPYC).", "Of these, the runs added for the analysis of the shells (methods run: r²SCAN+U) used 4.4 vCPU-hours.", "Of these, the runs added for the analysis of the band edges (methods run: r²SCAN+U) used 3.9 vCPU-hours.", "A calculation may also rest on runs that weren't added for it."]}}